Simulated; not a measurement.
{"formula": "YZr3N4", "space_group": "Pm-3m", "property": "electric field gradients and quadrupole couplings", "method": {"name": "r²SCAN", "program": "dft", "known_error": "In our tests on 74 crystals, 83 quadrupole couplings of various elements lay typically 10% from the measured ones, and within 25% four times in five, though small ones can be far off."}, "notes": ["The gradients are for atoms at rest. Vzz is the tensor's principal value of largest size. A coupling is the size of eQVzz/h, for the isotope's tabulated quadrupole moment Q (Stone, IAEA, INDC(NDS)-0833, 2021). A site's number counts its element's sites in the structure's order."], "caution": "Some of these results are doubtful; see the notes after them.", "structure": {"cell": {"a": 4.653}, "sites": [["Y", "1a", 0, 0, 0], ["Zr", "3c", 0, 0.5, 0.5], ["N", "1b", 0.5, 0.5, 0.5], ["N", "3d", 0.5, 0, 0]], "relaxed_in": "r²SCAN", "starting_structure": "a calculated one from the Alexandria database"}, "values": {"sites": {"Y": {"Vzz_1e21_V_per_m2": 0.0}, "Zr": {"Vzz_1e21_V_per_m2": 0.39, "asymmetry": 0.0, "isotope": "91Zr", "quadrupole_coupling_size_MHz": 1.65, "highest_NQR_line_MHz": 0.494}, "N1": {"Vzz_1e21_V_per_m2": 0.0}, "N2": {"Vzz_1e21_V_per_m2": -1.44, "asymmetry": 0.0, "Vzz_axis": "along ⟨100⟩ (towards a neighbouring Y)", "isotope": "14N", "quadrupole_coupling_size_MHz": 0.712, "highest_NQR_line_MHz": 0.534}}}, "ground_state": {"method": "r²SCAN", "program": "dft", "energy_above_hull_meV_per_atom": 51, "magnetic_order": "none"}, "notes_on_the_results": {"notes": ["By Löwdin's projections, N2's p orbital along the axis of Vzz holds 1.44 electrons, and the two across it 1.41 each on average. These counts move charge from anions to cations, so they compare only between sites with like neighbours, and to about 0.03 electron. In our tests an imbalance of under 0.2 electron followed the gradient poorly.", "At Zr, a coarser mesh of k-points may change the gradient by up to a quarter, or by 0.04 × 10²¹ V/m² where it is small."]}, "run_times": {"this_property": ["r²SCAN single point with electric field gradients, 2 runs (8 atoms): 9 s (2,048 k-points) and 13 s (4,000 k-points) on 4 vCPUs (AMD EPYC).", "r²SCAN single point (8 atoms, 864 k-points): 5 s on 4 vCPUs (AMD EPYC).", "Together these used 1.8 vCPU-minutes."]}}